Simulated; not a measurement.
{"formula": "CrNi7", "space_group": "Fm-3m", "property": "Bader charges", "method": {"name": "r²SCAN, with Bader's analysis of the density", "program": "our DFT code", "known_error": "In our tests on over 100 crystals, our DFT code's and VASP's mean charges of an element differed by 0.01 e in the median, and by about 0.3 e at most, in perchlorates, where our DFT code's match a calculation with all the electrons."}, "notes": ["Sites are numbered by element in the order of the structure's list, and are given only where an element's atoms differ by 0.05 e or more.", "A Bader charge is not an oxidation state: in a salt it's usually smaller, and in an alloy it also counts how the atoms share the space.", "Our own script averages the atoms' charges, and gives any maximum of the density on a bond between two like atoms of a non-metal or metalloid to those atoms.", "Electrons between the atoms, as in an electride, count as an atom's unless the density has a maximum there.", "The remaining notes are on the crystal's structure and ground state.", "r²SCAN puts the magnetic metals Cr, Fe and Co too low in energy beside many of their compounds, so one that has been made can seem unstable, most of all where that element is among its competing phases.", "r²SCAN can give a metal moments that are too large, or that the real one lacks, and can choose the wrong order."], "values": {"mean_charges_e": {"Cr": 0.8, "Ni": -0.11}, "charges_of_unlike_sites_e": {"Ni1": 0.06, "Ni2": -0.14}, "mean_basin_volumes_Å3": {"Cr": 9.6, "Ni": 11.0}}, "structure": {"cell": {"a": 7.018}, "sites": [["Cr", "4a", 0, 0, 0], ["Ni", "4b", 0.5, 0.5, 0.5], ["Ni", "24d", 0, 0.25, 0.25]], "relaxed_in": "r²SCAN", "starting_structure": "a calculated one from the Alexandria database"}, "ground_state": {"method": "r²SCAN", "program": "our DFT code", "energy_above_hull_meV_per_atom": 37, "magnetic_order": "ferromagnetic"}, "run_times": {"this_property": ["Our DFT code, r²SCAN single point with Bader charges (8 atoms, 1,024 k-points, spin-polarised): 59 s on 4 vCPUs (Intel Xeon)."]}}